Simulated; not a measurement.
{"what": "The least recoil energy that knocks Al off a surface, as in sputtering and in the ion step of plasma atomic layer etching", "surface": "bare α-Al₂O₃(0001)", "kick": "It's given to the Al atom, along the outward normal.", "series": "Other records change the material, its ending, the modifier, its coverage, the kicked atoms or the angle.", "method": "Born–Oppenheimer molecular dynamics in plane-wave PAW DFT, with r²SCAN in VASP, a cutoff of 400 eV and no dipole correction. It has Γ alone, Gaussian smearing of 0.08 eV, whose free energy it follows, and the PAW files Al and O.", "search": "The kicked atoms are given one common velocity, and the rest start still, at 0 K. Velocity Verlet moves them on VASP's forces, with no thermostat and a time step that keeps each move under about 0.1 Å. As bonds stretch, the electrons are solved again from spin-polarised starts, and a lower state is taken. A trial near the threshold then goes back to about where that state became the lower. The energy that it still gains is added to the outward motion of the kicked atoms and their ligands. A trial ends once the leading atom has turned back, or has come clear, with whatever it carries, by 2.5 Å more than the covalent radii's sum and at least 4 Å, or by 0.8 Å less once it's over the whole slab and pulled by under 0.2 eV/Å. One that does neither in 1.6 ps or 700 steps, or that nears the slab's next image, counts as not leaving. One that is clear counts as leaving if it has energy to spare. That is its kinetic energy along the normal, less the binding that remains and the numerical drift of the total energy, of which a hot molecule, or one with atoms that weren't kicked, is charged only its rise's share. The binding comes from the slab and the fragment calculated apart, each neutral and as it stands. Kicks are tried until one that takes it off and one that doesn't lie within 6%. That assumes that a stronger kick never does less, which can fail where the atom runs into others or can take them with it. Where that seemed likely, a weaker kick was tried too.", "limits": "This is one site and one direction, and counts only the first flight. What leaves is taken to be neutral, and the electrons stay in their lowest state that was found. Their total spin is free to change, which a real flight may be too quick for, and would then cost more. There are no vibrations, which would spread the threshold, and no spin–orbit coupling, which would lower it for a heavy open-shell atom. It isn't the ion energy at which sputtering begins, since an ion passes on only part of its energy, and that has to be turned outwards.", "check_against_measurements": "Three thresholds in r²SCAN were checked against electron-beam damage. A threshold's largest part is the energy to free an atom, which was checked by 24 elements' cohesive energies, without zero-point or spin–orbit terms. In r²SCAN those are a mean of 0.36 eV (6%) off, and the differences between elements 0.51 eV (25%), of which 94% have the right sign. The three thresholds meet the marks that were set beforehand, and those differences miss theirs, of 20%. Neither check has a surface of this sort, so it's unchecked.", "slab": "Al₅₆O₈₄, over 137 Å². The slab was cut from the bulk crystal, with 4 Al–O₃–Al layers, of which the lowest is held. Its back is bare and relaxed. Its lattice is r²SCAN+rVV10's, from our DFT code. Its free atoms were relaxed in r²SCAN in VASP, to a largest force of 0.03 eV/Å.", "threshold_in_r²SCAN": {"eV": 24.5, "between_eV": [23.89, 25.2], "found": "as the middle of those two kicks, to within 2.7%", "the_Al_leaves_just_above_it_as": "Al", "ratio_to_the_frozen_removal_energy": 1.46}, "the_kicked_atoms": {"about": "In r²SCAN, before the kick. Bonds are judged by distance, up to 1.25 times the covalent radii's sum, but none is counted between a compound's cations, and only one for an H on a non-metal. Bader's charges scatter by about 0.1 e between like atoms.", "kicked_mass_Da": 27.0, "depth_of_the_Al_under_the_highest_atom_Å": 1.01, "bonds_to_the_rest_Å": {"Al–O": [1.8, 1.8, 1.8, 1.96, 1.96, 1.96]}, "in_the_way": "Going straight, a kicked Al would pass 1.58 Å from O 119. They're 1.80 Å apart at rest, and their covalent radii sum to 1.87. So it probably has to squeeze past, and the threshold may not be a measure of its bonds alone.", "Bader_charges_e": {"the_kicked_Al": 2.5, "mean_of_the_atoms_that_hold_it": {"O": -1.66}}, "the_slab's_gap_on_these_k_points_eV": 5.41}, "frozen_removal_energy": {"about": "The energy to take the kicked atoms far away with every atom frozen, theirs and the slab's, as single points on the r²SCAN structure. The slab and the free atoms are each neutral, and each the lowest that a few starting spins led to. The other methods start from r²SCAN's electronic states, and only rVV10 has long-range dispersion. Nothing relaxes, so it's more than a desorption energy.", "eV": {"r²SCAN": 16.85, "r²SCAN+rVV10": 17.02, "PBEsol": 16.45, "RPBE": 14.77, "HSE06": 17.15}, "the_methods": "agree that it costs energy", "spread_eV": 2.38, "spread_%_of_r²SCAN's": 14.2, "moments_in_r²SCAN_μB": {"free Al": 1, "the slab that is left": 3.0}}, "trials_in_r²SCAN": [{"kick_eV": 23.89, "outcome": "the Al turned back", "after_fs": 142, "steps_calculated": 87, "highest_rise_Å": 6.06, "gained_by_changes_of_spin_state_eV": 0.07, "drift_of_the_total_energy_%_of_the_kick": 0.8}, {"kick_eV": 25.2, "outcome": "Al leaves", "after_fs": 94, "steps_calculated": 80, "highest_rise_Å": 6.69, "kinetic_energy_along_the_normal_eV": 2.07, "binding_that_remains_eV": 0.94, "spare_eV": 1.02, "gained_by_changes_of_spin_state_eV": 0.03, "drift_of_the_total_energy_%_of_the_kick": 0.4}, {"kick_eV": 29.86, "outcome": "Al leaves", "after_fs": 57, "steps_calculated": 68, "highest_rise_Å": 6.0, "kinetic_energy_along_the_normal_eV": 9.33, "binding_that_remains_eV": 1.19, "spare_eV": 8.08, "gained_by_changes_of_spin_state_eV": 0.03, "drift_of_the_total_energy_%_of_the_kick": 0.2}], "the_slowest_flight_that_left": {"about": "In r²SCAN, after the kick of 25.2 eV. The rise, the kinetic energy and the pull are along the normal, for the centre of mass of the kicked atoms with any ligands that hung on them, less any that have broken away. Their moment is that within the PAW spheres, which hold only part of it.", "columns": ["fs", "rise_Å", "kinetic_energy_eV", "the_cell's_potential_energy_eV", "pull_back_eV_per_Å", "moment_μB"], "rows": [[4.08, 0.54, 22.93, 2.23, 6.3, 0.0], [8.41, 1.08, 20.39, 4.06, 3.05, 0.0], [12.19, 1.52, 18.85, 4.9, 4.46, 0.0], [17.0, 2.06, 15.85, 7.13, 6.6, 0.13], [21.4, 2.51, 12.86, 9.53, 6.37, 0.24], [27.4, 3.04, 9.45, 12.24, 4.07, 0.1], [34.21, 3.57, 7.99, 13.78, 2.64, 0.01], [40.36, 4.02, 6.77, 15.1, 2.77, 0.0], [48.51, 4.56, 5.33, 16.46, 2.53, 0.0], [56.12, 5.0, 4.3, 17.15, 2.12, 0.0], [66.42, 5.53, 3.3, 18.57, 1.64, 0.0], [78.17, 6.07, 2.55, 20.1, 1.06, 0.03], [89.08, 6.51, 2.17, 21.06, 0.66, 0.06]], "hardest_pull_eV_per_Å": 6.95, "at_a_rise_of_Å": 2.24, "as_Al_comes_clear": {"angle_from_the_normal_deg": 0, "kinetic_energy_of_its_sideways_motion_eV": 0.0, "kinetic_energy_of_the_slab_eV": 2.35, "largest_move_of_an_atom_of_the_slab_Å": 1.83}}, "least_energy_of_a_particle_that_could_give_the_kick": {"about": "By the kinematics of one elastic head-on collision, from the r²SCAN threshold. They hold only for one direct hit from behind the atom, as by an electron that has crossed a thin foil, and aren't thresholds for a plasma's ions.", "an_ion_eV": {"He": 54.5, "Ne": 25.1, "Ar": 25.5, "Kr": 33.3, "Xe": 43.4}, "an_electron_keV": 244.0}, "tests_of_the_method": {"The frozen removal energy in r²SCAN on a shifted 2×2 mesh": {"eV": 16.85, "difference_eV": 0.0, "difference_%": 0.0}, "The whole search in PBEsol, on the slab relaxed in it at the same lattice": {"eV": 23.23, "difference_eV": -1.32, "difference_%": -5.4, "between_eV": [22.61, 23.85]}, "The whole search in RPBE, on the slab relaxed in it at the same lattice": {"eV": 23.02, "difference_eV": -1.52, "difference_%": -6.2, "between_eV": [22.48, 23.74]}}, "structure": {"about": "In Å, with atoms counted from 0.", "cell": [[12.576, 0.0, 0.0], [-6.288, 10.891, 0.0], [0.0, 0.0, 20.8]], "symbols": ["Al", "Al", "Al", "Al", "Al", "Al", "Al", "O", "O", "O", "O", "O", "O", "O", "O", "O", "O", "O", "O", "O", "O", "O", "O", "O", "O", "O", "O", "O", "Al", "Al", "Al", "Al", "Al", "Al", "Al", "Al", "Al", "Al", "Al", "Al", "Al", "Al", "O", "O", "O", "O", "O", "O", "O", "O", "O", "O", "O", "O", "O", "O", "O", "O", "O", "O", "O", "O", "O", "Al", "Al", "Al", "Al", "Al", "Al", "Al", "Al", "Al", "Al", "Al", "Al", "Al", "Al", "O", "O", "O", "O", "O", "O", "O", "O", "O", "O", "O", "O", "O", "O", "O", "O", "O", "O", "O", "O", "O", "Al", "Al", "Al", "Al", "Al", "Al", "Al", "Al", "Al", "Al", "Al", "Al", "Al", "Al", "O", "O", "O", "O", "O", "O", "O", "O", "O", "O", "O", "O", "O", "O", "O", "O", "O", "O", "O", "O", "O", "Al", "Al", "Al", "Al", "Al", "Al", "Al"], "positions": [[0.001, 0.0, 2.0], [-0.897, 4.668, 2.0], [-1.796, 9.335, 2.0], [3.594, 3.112, 2.0], [2.696, 7.78, 2.0], [8.085, 1.556, 2.0], [7.187, 6.224, 2.0], [-3.37, 9.925, 2.137], [2.019, 3.702, 2.137], [1.121, 8.369, 2.137], [6.511, 2.146, 2.137], [5.612, 6.814, 2.137], [11.002, 0.59, 2.137], [-2.472, 5.258, 2.137], [3.871, 1.453, 2.137], [2.972, 6.121, 2.137], [2.074, 10.788, 2.137], [7.464, 4.565, 2.137], [6.565, 9.233, 2.137], [-0.621, 3.009, 2.137], [-1.519, 7.677, 2.137], [1.299, 1.069, 2.137], [0.401, 5.737, 2.137], [-0.498, 10.404, 2.137], [4.892, 4.181, 2.137], [3.994, 8.848, 2.137], [9.383, 2.625, 2.137], [-4.091, 7.293, 2.137], [0.899, 2.594, 3.002], [0.001, 7.261, 3.002], [5.39, 1.038, 3.002], [4.492, 5.705, 3.002], [3.594, 10.373, 3.002], [8.984, 4.149, 3.002], [-4.49, 8.817, 3.002], [2.696, 0.519, 3.282], [1.797, 5.187, 3.282], [0.899, 9.854, 3.282], [6.289, 3.631, 3.282], [5.391, 8.298, 3.282], [10.78, 2.075, 3.282], [-2.694, 6.742, 3.282], [0.611, 4.045, 4.281], [-0.287, 8.713, 4.281], [5.102, 2.49, 4.281], [4.204, 7.157, 4.281], [9.594, 0.934, 4.281], [8.696, 5.601, 4.281], [-4.778, 10.269, 4.281], [-0.214, 1.618, 4.281], [-1.112, 6.286, 4.281], [4.277, 0.062, 4.281], [3.379, 4.73, 4.281], [2.481, 9.397, 4.281], [7.87, 3.174, 4.281], [6.972, 7.842, 4.281], [2.301, 2.117, 4.281], [1.402, 6.784, 4.281], [6.792, 0.561, 4.281], [5.894, 5.229, 4.281], [4.995, 9.896, 4.281], [10.385, 3.673, 4.281], [-3.089, 8.34, 4.281], [0.001, 0.0, 5.177], [-0.897, 4.668, 5.177], [-1.795, 9.335, 5.177], [3.594, 3.112, 5.177], [2.695, 7.78, 5.177], [8.085, 1.557, 5.177], [7.187, 6.224, 5.177], [0.899, 2.593, 5.583], [0.001, 7.261, 5.583], [5.39, 1.038, 5.583], [4.493, 5.705, 5.582], [3.594, 10.373, 5.582], [8.984, 4.15, 5.582], [-4.49, 8.817, 5.583], [-0.61, 3.216, 6.478], [-1.508, 7.884, 6.478], [3.882, 1.66, 6.478], [2.984, 6.328, 6.478], [8.373, 0.104, 6.478], [7.475, 4.772, 6.478], [6.577, 9.44, 6.478], [1.114, 0.976, 6.478], [0.216, 5.643, 6.478], [-0.682, 10.311, 6.478], [4.708, 4.088, 6.478], [3.809, 8.755, 6.478], [9.199, 2.532, 6.478], [8.301, 7.199, 6.479], [-3.197, 9.812, 6.479], [2.193, 3.589, 6.478], [1.294, 8.256, 6.478], [6.684, 2.033, 6.478], [5.786, 6.701, 6.478], [11.175, 0.477, 6.479], [-2.299, 5.145, 6.478], [2.696, 0.519, 7.478], [1.798, 5.187, 7.477], [0.899, 9.854, 7.477], [6.289, 3.631, 7.478], [5.391, 8.298, 7.478], [10.78, 2.075, 7.477], [-2.694, 6.742, 7.478], [0.001, 0.001, 7.759], [-0.897, 4.668, 7.758], [-1.796, 9.336, 7.759], [3.594, 3.112, 7.758], [2.696, 7.78, 7.758], [8.085, 1.556, 7.758], [7.187, 6.224, 7.759], [2.474, 2.004, 8.623], [1.576, 6.671, 8.622], [6.965, 0.448, 8.623], [6.067, 5.116, 8.623], [5.169, 9.783, 8.623], [-2.017, 3.56, 8.622], [-2.915, 8.227, 8.623], [-4.767, 10.476, 8.623], [0.622, 4.252, 8.622], [-0.276, 8.92, 8.623], [5.114, 2.697, 8.622], [4.215, 7.364, 8.622], [9.605, 1.141, 8.622], [8.707, 5.808, 8.623], [-2.195, 10.86, 8.623], [3.194, 4.636, 8.622], [2.296, 9.304, 8.622], [7.686, 3.081, 8.622], [6.787, 7.748, 8.623], [-0.399, 1.525, 8.623], [-1.297, 6.192, 8.623], [0.899, 2.594, 8.765], [0.001, 7.261, 8.764], [5.391, 1.038, 8.763], [4.492, 5.705, 8.763], [3.593, 10.373, 8.76], [8.984, 4.15, 8.764], [-4.49, 8.817, 8.762]], "held_atoms": [0, 1, 2, 3, 4, 5, 6, 7, 8, 9, 10, 11, 12, 13, 14, 15, 16, 17, 18, 19, 20, 21, 22, 23, 24, 25, 26, 27, 28, 29, 30, 31, 32, 33, 34], "kicked_atoms": [105], "direction_of_the_kick": [0, 0, 1], "moves_of_over_0.2_Å_by_the_end_of_the_trial_at_25.2_eV": {"Al 63": [0.0, 0.0, 0.27], "O 83": [0.12, 0.01, 0.28], "O 84": [-0.07, 0.1, 0.28], "O 96": [-0.05, -0.11, 0.28], "Al 98": [0.11, 0.17, -0.19], "Al 102": [0.1, -0.18, -0.19], "Al 103": [-0.21, 0.01, -0.19], "Al 105": [0.0, 0.0, 6.69], "O 116": [-0.32, 0.37, 1.76], "O 118": [-0.3, 0.06, -0.07], "O 119": [-0.15, -0.45, 1.76], "O 120": [0.1, -0.29, -0.07], "O 128": [0.2, 0.23, -0.07], "O 131": [0.48, 0.09, 1.76], "Al 133": [-0.09, -0.42, 0.1], "Al 137": [0.41, 0.14, 0.1], "Al 139": [-0.32, 0.28, 0.1]}}, "run_times": ["r²SCAN relaxation in VASP (140 atoms): 306 s on 32 vCPUs (AMD EPYC).", "single point in VASP (r²SCAN), 6 runs (139 to 140 atoms): 142 to 1,006 s each on 32 vCPUs (AMD EPYC, Intel Xeon).", "single points of a free atom or molecule in VASP, in several spin states (r²SCAN) (1 atoms): 30 s on 16 vCPUs (AMD EPYC).", "a leg of a r²SCAN trajectory in VASP, 12 runs (140 atoms): 770 to 5,136 s each on 32 vCPUs (AMD EPYC, Intel Xeon).", "PBEsol relaxation in VASP (140 atoms): 434 s on 32 vCPUs (Intel Xeon).", "a leg of a PBEsol trajectory in VASP, 5 runs (140 atoms): 427 to 4,530 s each on 32 vCPUs (AMD EPYC).", "single point in VASP (PBEsol), 2 runs (139 atoms): 300 to 362 s each on 32 vCPUs (AMD EPYC, Intel Xeon).", "single points of a free atom or molecule in VASP, in several spin states (PBEsol) (1 atoms): 18 s on 16 vCPUs (AMD EPYC).", "RPBE relaxation in VASP (140 atoms): 332 s on 32 vCPUs (AMD EPYC).", "a leg of a RPBE trajectory in VASP, 5 runs (140 atoms): 391 to 4,607 s each on 32 vCPUs (AMD EPYC).", "single point in VASP (RPBE), 3 runs (139 atoms): 341 to 380 s each on 32 vCPUs (AMD EPYC).", "single points of a free atom or molecule in VASP, in several spin states (RPBE) (1 atoms): 14 s on 16 vCPUs (Intel Xeon).", "single points in VASP (r²SCAN, r²SCAN+rVV10, PBEsol, RPBE), 2 runs (139 to 140 atoms): 167 to 336 s each on 32 vCPUs (AMD EPYC).", "single points of a free atom or molecule in VASP, in several spin states (r²SCAN, r²SCAN+rVV10, PBEsol, RPBE) (1 atoms): 40 s on 16 vCPUs (AMD EPYC).", "r²SCAN single point in VASP, with Bader's charges by critic2 (140 atoms): 178 s on 32 vCPUs (AMD EPYC).", "single points in VASP (r²SCAN, HSE06), 2 runs (139 to 140 atoms): 819 to 1,274 s each on 32 vCPUs (AMD EPYC).", "single points of a free atom or molecule in VASP, in several spin states (r²SCAN, HSE06) (1 atoms): 40 s on 16 vCPUs (AMD EPYC)."]}